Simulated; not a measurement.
{"material": "amorphous Sc₀.₇Hf₀.₃O₁.₆₅ on GaN", "family": "amorphous insulators on GaN and silicon carbide", "design": {"channel": "GaN", "host": "Sc", "guest": "Hf", "share": 0.3, "nitrogen": 0}, "what": "one periodic stack of amorphous Sc₀.₇Hf₀.₃O₁.₆₅ and GaN(0001), with two interfaces", "formula": "Ga120Hf12Sc28H18N120O75", "method": "Quenched from the melt with the learned potential PET-MAD, and partly relaxed in r²SCAN with the channel's inner planes held. The barriers use this stack's line-up, HSE06 edges for the channel, and dielectric-dependent PBE0 edges for the vibrating glass. The channel is two mirrored halves, whose backs are capped with hydrogen and face each other across a gap.", "check_against_measurements": {"summary": "Barriers for holes were compared with 18 photoemission values from three groups, mostly of simple oxides on GaN. A change of insulator within one group's values was 0.63 eV off, against 1.03 eV for predicting no change, but among the metal oxides alone it was hardly better than predicting no change. Barriers for electrons failed the same check (1.6 eV off, no better than no change), and oxynitrides, the interface's own dipole and the other properties are unchecked.", "properties": {"barrier for holes": {"bar": "missed, with an error in a change of 0.63 eV, where 0.5 was allowed and predicting no change gives 1.03", "least_change_taken_as_resolved": "0.65 eV"}}, "failed": {"barrier for electrons": "an error in a change of 1.63 eV, against a bar of 0.50 and 1.60 for predicting no change"}}, "known_limit": "Against 12 measured cases on GaN and SiC, ten of this method's conduction edges were within about 0.8 eV, as often high as low. MgO's was about 3 eV too low, and that of an oxide of Al and Ti 1.5 eV too high. So a change in the barrier for electrons between insulators was no better than predicting none.", "caveats": ["By our own rule, a cell is partly crystallised if its cations' strongest Bragg peak is over half a perfect crystal's. Glassy ones have 0.15 to 0.4 of it, and some lie between.", "The hybrid's gaps of these glasses can miss those of real films by about 2 eV either way. Silica's is 9.9 eV against a measured 8.9 (Afanas'ev and Stesmans, 2000), and MgO's barriers on GaN are 2.3 eV for holes and 0.1 for electrons, against a measured 1.2 and 2.8 (Supardan and colleagues, 2019)."], "quench_ps": 13.8, "partly_crystallised": false, "strongest_bragg_peak_of_the_cations": 0.331, "barriers_ev": {"electrons": 1.713, "holes": 1.097}, "r2scan_gap_at_one_k_point_ev": 2.433, "largest_force_left_ev_angstrom": 0.058, "structure_from_learned_potential": {"lattice_angstrom": [[9.567, 5.524, 0.0], [-9.567, 5.524, 0.0], [0.0, 0.0, 44.213]], "sites_fractional": [["Ga", 0.9997, 0.4994, 0.6319], ["Ga", 0.1679, 0.8337, 0.6338], ["Ga", 0.0033, 0.0038, 0.6332], ["Ga", 0.1674, 0.3309, 0.6352], ["Ga", 0.3347, 0.6664, 0.6346], ["Ga", 0.3292, 0.164, 0.6374], ["Ga", 0.4973, 0.4986, 0.6339], ["Ga", 0.6671, 0.8334, 0.6345], ["Ga", 0.5004, 0.0003, 0.6361], ["Ga", 0.6654, 0.3326, 0.6343], ["Ga", 0.8349, 0.6683, 0.6321], ["Ga", 0.8299, 0.1655, 0.6346], ["N", 0.1687, 0.6668, 0.6194], ["N", 0.3353, 0.0016, 0.6208], ["N", 0.1693, 0.1687, 0.6197], ["N", 0.331, 0.4989, 0.6203], ["N", 0.5003, 0.8341, 0.6207], ["N", 0.4962, 0.3299, 0.6209], ["N", 0.6643, 0.6662, 0.6195], ["N", 0.8328, 0.0006, 0.6201], ["N", 0.664, 0.1658, 0.62], ["N", 0.8324, 0.499, 0.6194], ["N", 0.0027, 0.8355, 0.6194], ["N", 0.0003, 0.3306, 0.6202], ["Ga", 0.1676, 0.6672, 0.5755], ["Ga", 0.3342, 0.001, 0.5765], ["Ga", 0.1679, 0.1674, 0.5759], ["Ga", 0.3327, 0.4997, 0.576], ["Ga", 0.5001, 0.8338, 0.5762], ["Ga", 0.4988, 0.3321, 0.5764], ["Ga", 0.6659, 0.6668, 0.5756], ["Ga", 0.8332, 0.0001, 0.5759], ["Ga", 0.666, 0.1663, 0.576], ["Ga", 0.8328, 0.4993, 0.5753], ["Ga", 0.0009, 0.8339, 0.5754], ["Ga", 0.0003, 0.3323, 0.5759], ["N", 0.0, 0.5, 0.5614], ["N", 0.1667, 0.8333, 0.5614], ["N", 0.0, 0.0, 0.5614], ["N", 0.1667, 0.3333, 0.5614], ["N", 0.3333, 0.6667, 0.5614], ["N", 0.3333, 0.1667, 0.5614], ["N", 0.5, 0.5, 0.5614], ["N", 0.6667, 0.8333, 0.5614], ["N", 0.5, 0.0, 0.5614], ["N", 0.6667, 0.3333, 0.5614], ["N", 0.8333, 0.6667, 0.5614], ["N", 0.8333, 0.1667, 0.5614], ["Ga", 0.0, 0.5, 0.5171], ["Ga", 0.1667, 0.8333, 0.5171], ["Ga", 0.0, 0.0, 0.5171], ["Ga", 0.1667, 0.3333, 0.5171], ["Ga", 0.3333, 0.6667, 0.5171], ["Ga", 0.3333, 0.1667, 0.5171], ["Ga", 0.5, 0.5, 0.5171], ["Ga", 0.6667, 0.8333, 0.5171], ["Ga", 0.5, 0.0, 0.5171], ["Ga", 0.6667, 0.3333, 0.5171], ["Ga", 0.8333, 0.6667, 0.5171], ["Ga", 0.8333, 0.1667, 0.5171], ["N", 0.1667, 0.6667, 0.5026], ["N", 0.3333, 1.0, 0.5026], ["N", 0.1667, 0.1667, 0.5026], ["N", 0.3333, 0.5, 0.5026], ["N", 0.5, 0.8333, 0.5026], ["N", 0.5, 0.3333, 0.5026], ["N", 0.6667, 0.6667, 0.5026], ["N", 0.8333, 1.0, 0.5026], ["N", 0.6667, 0.1667, 0.5026], ["N", 0.8333, 0.5, 0.5026], ["N", 0.0, 0.8333, 0.5026], ["N", 1.0, 0.3333, 0.5026], ["Ga", 0.1667, 0.6667, 0.4584], ["Ga", 0.3333, 1.0, 0.4584], ["Ga", 0.1667, 0.1667, 0.4584], ["Ga", 0.3333, 0.5, 0.4584], ["Ga", 0.5, 0.8333, 0.4584], ["Ga", 0.5, 0.3333, 0.4584], ["Ga", 0.6667, 0.6667, 0.4584], ["Ga", 0.8333, 1.0, 0.4584], ["Ga", 0.6667, 0.1667, 0.4584], ["Ga", 0.8333, 0.5, 0.4584], ["Ga", 0.0, 0.8333, 0.4584], ["Ga", 1.0, 0.3333, 0.4584], ["N", 0.0, 0.5, 0.4439], ["N", 0.1667, 0.8333, 0.4439], ["N", 0.0, 0.0, 0.4439], ["N", 0.1667, 0.3333, 0.4439], ["N", 0.3333, 0.6667, 0.4439], ["N", 0.3333, 0.1667, 0.4439], ["N", 0.5, 0.5, 0.4439], ["N", 0.6667, 0.8333, 0.4439], ["N", 0.5, 0.0, 0.4439], ["N", 0.6667, 0.3333, 0.4439], ["N", 0.8333, 0.6667, 0.4439], ["N", 0.8333, 0.1667, 0.4439], ["Ga", 0.0, 0.5, 0.3996], ["Ga", 0.1667, 0.8333, 0.3996], ["Ga", 0.0, 0.0, 0.3996], ["Ga", 0.1667, 0.3333, 0.3996], ["Ga", 0.3333, 0.6667, 0.3996], ["Ga", 0.3333, 0.1667, 0.3996], ["Ga", 0.5, 0.5, 0.3996], ["Ga", 0.6667, 0.8333, 0.3996], ["Ga", 0.5, 0.0, 0.3996], ["Ga", 0.6667, 0.3333, 0.3996], ["Ga", 0.8333, 0.6667, 0.3996], ["Ga", 0.8333, 0.1667, 0.3996], ["N", 0.1667, 0.6667, 0.3852], ["N", 0.3333, 1.0, 0.3852], ["N", 0.1667, 0.1667, 0.3852], ["N", 0.3333, 0.5, 0.3852], ["N", 0.5, 0.8333, 0.3852], ["N", 0.5, 0.3333, 0.3852], ["N", 0.6667, 0.6667, 0.3852], ["N", 0.8333, 1.0, 0.3852], ["N", 0.6667, 0.1667, 0.3852], ["N", 0.8333, 0.5, 0.3852], ["N", 0.0, 0.8333, 0.3852], ["N", 1.0, 0.3333, 0.3852], ["H", 0.3333, 1.0, 0.3621], ["H", 0.1667, 0.1667, 0.3621], ["H", 0.3333, 0.5, 0.3621], ["H", 0.5, 0.8333, 0.3621], ["H", 0.6667, 0.6667, 0.3621], ["H", 0.6667, 0.1667, 0.3621], ["H", 0.8333, 0.5, 0.3621], ["H", 0.0, 0.8333, 0.3621], ["H", 1.0, 0.3333, 0.3621], ["Ga", 0.0025, 0.4994, 0.9992], ["Ga", 0.1669, 0.8313, 0.9995], ["Ga", 0.9996, 0.9972, 0.9993], ["Ga", 0.1703, 0.3321, 0.0012], ["Ga", 0.3368, 0.6685, 0.9996], ["Ga", 0.3345, 0.1674, 0.002], ["Ga", 0.5035, 0.5005, 0.0009], ["Ga", 0.6673, 0.8337, 0.9986], ["Ga", 0.5047, 0.0022, 0.001], ["Ga", 0.6668, 0.3339, 0.0007], ["Ga", 0.8335, 0.665, 0.0006], ["Ga", 0.8357, 0.168, 0.0005], ["N", 0.1689, 0.6663, 0.0141], ["N", 0.3349, 0.9984, 0.0144], ["N", 0.1645, 0.1635, 0.015], ["N", 0.3352, 0.5002, 0.0145], ["N", 0.5035, 0.8353, 0.0145], ["N", 0.5006, 0.3331, 0.0155], ["N", 0.669, 0.6692, 0.0145], ["N", 0.8342, 0.9994, 0.0137], ["N", 0.669, 0.1682, 0.015], ["N", 0.8355, 0.4995, 0.0144], ["N", 0.001, 0.8326, 0.0143], ["N", 0.004, 0.3343, 0.0145], ["Ga", 0.1671, 0.6665, 0.0583], ["Ga", 0.3334, 0.9993, 0.0587], ["Ga", 0.1658, 0.166, 0.059], ["Ga", 0.3337, 0.5003, 0.0587], ["Ga", 0.5009, 0.8334, 0.0586], ["Ga", 0.5004, 0.3335, 0.0592], ["Ga", 0.6671, 0.6675, 0.0586], ["Ga", 0.8333, 0.9997, 0.0582], ["Ga", 0.667, 0.1669, 0.059], ["Ga", 0.834, 0.5, 0.0586], ["Ga", 0.0004, 0.8335, 0.0585], ["Ga", 0.0006, 0.3339, 0.0587], ["N", 0.0, 0.5, 0.0732], ["N", 0.1667, 0.8333, 0.0732], ["N", 0.0, 0.0, 0.0732], ["N", 0.1667, 0.3333, 0.0732], ["N", 0.3333, 0.6667, 0.0732], ["N", 0.3333, 0.1667, 0.0732], ["N", 0.5, 0.5, 0.0732], ["N", 0.6667, 0.8333, 0.0732], ["N", 0.5, 0.0, 0.0732], ["N", 0.6667, 0.3333, 0.0732], ["N", 0.8333, 0.6667, 0.0732], ["N", 0.8333, 0.1667, 0.0732], ["Ga", 0.0, 0.5, 0.1175], ["Ga", 0.1667, 0.8333, 0.1175], ["Ga", 0.0, 0.0, 0.1175], ["Ga", 0.1667, 0.3333, 0.1175], ["Ga", 0.3333, 0.6667, 0.1175], ["Ga", 0.3333, 0.1667, 0.1175], ["Ga", 0.5, 0.5, 0.1175], ["Ga", 0.6667, 0.8333, 0.1175], ["Ga", 0.5, 0.0, 0.1175], ["Ga", 0.6667, 0.3333, 0.1175], ["Ga", 0.8333, 0.6667, 0.1175], ["Ga", 0.8333, 0.1667, 0.1175], ["N", 0.1667, 0.6667, 0.132], ["N", 0.3333, 1.0, 0.132], ["N", 0.1667, 0.1667, 0.132], ["N", 0.3333, 0.5, 0.132], ["N", 0.5, 0.8333, 0.132], ["N", 0.5, 0.3333, 0.132], ["N", 0.6667, 0.6667, 0.132], ["N", 0.8333, 1.0, 0.132], ["N", 0.6667, 0.1667, 0.132], ["N", 0.8333, 0.5, 0.132], ["N", 0.0, 0.8333, 0.132], ["N", 1.0, 0.3333, 0.132], ["Ga", 0.1667, 0.6667, 0.1762], ["Ga", 0.3333, 1.0, 0.1762], ["Ga", 0.1667, 0.1667, 0.1762], ["Ga", 0.3333, 0.5, 0.1762], ["Ga", 0.5, 0.8333, 0.1762], ["Ga", 0.5, 0.3333, 0.1762], ["Ga", 0.6667, 0.6667, 0.1762], ["Ga", 0.8333, 1.0, 0.1762], ["Ga", 0.6667, 0.1667, 0.1762], ["Ga", 0.8333, 0.5, 0.1762], ["Ga", 0.0, 0.8333, 0.1762], ["Ga", 1.0, 0.3333, 0.1762], ["N", 0.0, 0.5, 0.1907], ["N", 0.1667, 0.8333, 0.1907], ["N", 0.0, 0.0, 0.1907], ["N", 0.1667, 0.3333, 0.1907], ["N", 0.3333, 0.6667, 0.1907], ["N", 0.3333, 0.1667, 0.1907], ["N", 0.5, 0.5, 0.1907], ["N", 0.6667, 0.8333, 0.1907], ["N", 0.5, 0.0, 0.1907], ["N", 0.6667, 0.3333, 0.1907], ["N", 0.8333, 0.6667, 0.1907], ["N", 0.8333, 0.1667, 0.1907], ["Ga", 0.0, 0.5, 0.235], ["Ga", 0.1667, 0.8333, 0.235], ["Ga", 0.0, 0.0, 0.235], ["Ga", 0.1667, 0.3333, 0.235], ["Ga", 0.3333, 0.6667, 0.235], ["Ga", 0.3333, 0.1667, 0.235], ["Ga", 0.5, 0.5, 0.235], ["Ga", 0.6667, 0.8333, 0.235], ["Ga", 0.5, 0.0, 0.235], ["Ga", 0.6667, 0.3333, 0.235], ["Ga", 0.8333, 0.6667, 0.235], ["Ga", 0.8333, 0.1667, 0.235], ["N", 0.1667, 0.6667, 0.2494], ["N", 0.3333, 1.0, 0.2494], ["N", 0.1667, 0.1667, 0.2494], ["N", 0.3333, 0.5, 0.2494], ["N", 0.5, 0.8333, 0.2494], ["N", 0.5, 0.3333, 0.2494], ["N", 0.6667, 0.6667, 0.2494], ["N", 0.8333, 1.0, 0.2494], ["N", 0.6667, 0.1667, 0.2494], ["N", 0.8333, 0.5, 0.2494], ["N", 0.0, 0.8333, 0.2494], ["N", 1.0, 0.3333, 0.2494], ["H", 0.3333, 1.0, 0.2725], ["H", 0.1667, 0.1667, 0.2725], ["H", 0.3333, 0.5, 0.2725], ["H", 0.5, 0.8333, 0.2725], ["H", 0.6667, 0.6667, 0.2725], ["H", 0.6667, 0.1667, 0.2725], ["H", 0.8333, 0.5, 0.2725], ["H", 0.0, 0.8333, 0.2725], ["H", 1.0, 0.3333, 0.2725], ["O", 0.5073, 0.6541, 0.7279], ["O", 0.4309, 0.6748, 0.9019], ["Hf", 0.8499, 0.0954, 0.8814], ["O", 0.6525, 0.328, 0.959], ["O", 0.9549, 0.9814, 0.7319], ["Hf", 0.2088, 0.5907, 0.8753], ["O", 0.1792, 0.3232, 0.9581], ["Sc", 0.7825, 0.261, 0.8079], ["O", 0.036, 0.6398, 0.7364], ["O", 0.5295, 0.4702, 0.7866], ["O", 0.6717, 0.019, 0.7316], ["O", 0.084, 0.8144, 0.7919], ["O", 0.7869, 0.7066, 0.7301], ["O", 0.0214, 0.5052, 0.6736], ["Hf", 0.8561, 0.0768, 0.7566], ["O", 0.0298, 0.1737, 0.9058], ["O", 0.8221, 0.1884, 0.6759], ["O", 0.6664, 0.3428, 0.6762], ["O", 0.342, 0.8198, 0.7255], ["O", 0.4021, 0.3688, 0.9099], ["Sc", 0.4188, 0.2495, 0.8768], ["O", 0.8746, 0.0065, 0.8432], ["Sc", 0.0149, 0.3403, 0.9347], ["O", 0.0225, 0.4817, 0.8529], ["O", 0.3495, 0.5879, 0.8456], ["O", 0.3873, 0.9213, 0.902], ["Hf", 0.8149, 0.8067, 0.931], ["O", 0.6345, 0.4315, 0.735], ["Hf", 0.5358, 0.0283, 0.8681], ["Sc", 0.8983, 0.8356, 0.861], ["O", 0.5122, 0.0097, 0.9578], ["Sc", 0.9928, 0.6515, 0.9323], ["O", 0.3731, 0.9129, 0.7896], ["O", 0.5757, 0.2524, 0.9], ["O", 0.1726, 0.9329, 0.7357], ["Hf", 0.2087, 0.7932, 0.7611], ["O", 0.1332, 0.6885, 0.9006], ["Sc", 0.3436, 0.477, 0.7064], ["O", 0.5223, 0.438, 0.8543], ["O", 0.3967, 0.0793, 0.8511], ["O", 0.3133, 0.1489, 0.9608], ["Sc", 0.0513, 0.4249, 0.7631], ["Sc", 0.3725, 0.7303, 0.8144], ["O", 0.8282, 0.6758, 0.6734], ["O", 0.8403, 0.1921, 0.9594], ["Sc", 0.3551, 0.5105, 0.934], ["Sc", 0.1382, 0.1433, 0.7078], ["O", 0.6747, 0.8414, 0.6768], ["Hf", 0.1588, 0.1477, 0.9332], ["Hf", 0.4573, 0.286, 0.761], ["O", 0.1872, 0.8222, 0.6752], ["O", 0.8011, 0.9028, 0.8946], ["Sc", 0.6653, 0.5124, 0.6944], ["Sc", 0.5082, 0.8388, 0.931], ["Sc", 0.5246, 0.612, 0.8701], ["Sc", 0.3257, 0.9958, 0.7026], ["O", 0.5112, 0.4972, 0.9597], ["Sc", 0.9494, 0.8319, 0.76], ["Sc", 0.3325, 0.9953, 0.9398], ["Sc", 0.2534, 0.9901, 0.816], ["Sc", 0.7011, 0.8967, 0.8174], ["Hf", 0.1652, 0.6561, 0.6989], ["O", 0.8832, 0.6444, 0.8445], ["Sc", 0.5206, 0.8304, 0.7036], ["O", 0.8558, 0.3441, 0.7297], ["O", 0.7205, 0.3755, 0.8352], ["O", 0.5092, 0.0036, 0.6789], ["O", 0.2942, 0.1309, 0.6787], ["O", 0.8347, 0.6648, 0.9586], ["O", 0.18, 0.457, 0.9079], ["O", 0.702, 0.054, 0.791], ["O", 0.4934, 0.4931, 0.6758], ["O", 0.6747, 0.8404, 0.956], ["Hf", 0.6238, 0.6581, 0.7639], ["O", 0.6245, 0.247, 0.7804], ["O", 0.8615, 0.2814, 0.9037], ["O", 0.533, 0.8817, 0.8427], ["O", 0.8081, 0.8849, 0.7784], ["O", 0.1692, 0.8299, 0.9575], ["O", 0.659, 0.6335, 0.9085], ["O", 0.4855, 0.1352, 0.731], ["O", 0.3192, 0.1497, 0.7894], ["O", 0.9773, 0.8111, 0.9041], ["O", 0.3443, 0.6665, 0.6776], ["O", 0.5362, 0.7417, 0.7903], ["Sc", 0.0324, 0.6287, 0.8211], ["O", 0.1015, 0.936, 0.848], ["Sc", 0.1829, 0.8751, 0.881], ["Sc", 0.8252, 0.4958, 0.7526], ["O", 0.0208, 0.2257, 0.7309], ["O", 0.3702, 0.6766, 0.9588], ["O", 0.2239, 0.7594, 0.8437], ["O", 0.3257, 0.3098, 0.731], ["O", 0.7396, 0.1645, 0.8525], ["Sc", 0.9946, 0.33, 0.6975], ["Hf", 0.6871, 0.5298, 0.8238], ["Hf", 0.6155, 0.4457, 0.9276], ["O", 0.1766, 0.5004, 0.7234], ["O", 0.011, 0.5011, 0.9574], ["O", 0.8125, 0.503, 0.9098], ["O", 0.249, 0.0696, 0.9048], ["O", 0.7941, 0.6316, 0.7833], ["O", 0.1688, 0.3221, 0.678], ["Sc", 0.69, 0.1909, 0.934], ["O", 0.6884, 0.7142, 0.8403], ["O", 0.1929, 0.6233, 0.7863], ["Sc", 0.8294, 0.4043, 0.8738], ["O", 0.9166, 0.4641, 0.789], ["Sc", 0.672, 0.1935, 0.7028], ["Sc", 0.8463, 0.8479, 0.6952], ["Sc", 0.5471, 0.0496, 0.766], ["O", 0.9971, 0.9919, 0.9562], ["O", 0.6546, 0.0234, 0.9045], ["O", 0.9509, 0.2453, 0.7855], ["O", 0.0047, 0.0106, 0.6746]]}, "structure_after_r2scan": {"lattice_angstrom": [[9.567, 5.524, 0.0], [-9.567, 5.524, 0.0], [0.0, 0.0, 44.213]], "sites_fractional": [["Ga", 0.9989, 0.4995, 0.632], ["Ga", 0.1673, 0.8335, 0.6338], ["Ga", 0.0023, 0.0037, 0.6333], ["Ga", 0.1659, 0.3307, 0.6351], ["Ga", 0.3332, 0.6662, 0.6348], ["Ga", 0.3279, 0.1642, 0.6373], ["Ga", 0.4964, 0.4988, 0.6339], ["Ga", 0.6651, 0.8333, 0.6344], ["Ga", 0.4994, 0.0007, 0.6359], ["Ga", 0.6646, 0.3337, 0.6345], ["Ga", 0.8344, 0.6693, 0.6323], ["Ga", 0.829, 0.1654, 0.6343], ["N", 0.168, 0.6668, 0.6194], ["N", 0.3343, 0.0017, 0.6208], ["N", 0.1681, 0.1685, 0.6196], ["N", 0.3302, 0.4992, 0.6203], ["N", 0.4987, 0.8341, 0.6208], ["N", 0.4953, 0.3303, 0.6208], ["N", 0.6637, 0.6665, 0.6195], ["N", 0.8316, 0.0001, 0.62], ["N", 0.6634, 0.1666, 0.6201], ["N", 0.8318, 0.5, 0.6195], ["N", 0.0023, 0.8359, 0.6195], ["N", 0.9992, 0.3308, 0.62], ["Ga", 0.1675, 0.6672, 0.5756], ["Ga", 0.3341, 0.0011, 0.5766], ["Ga", 0.1677, 0.1673, 0.5759], ["Ga", 0.3326, 0.4998, 0.5761], ["Ga", 0.4998, 0.8338, 0.5763], ["Ga", 0.4987, 0.3321, 0.5765], ["Ga", 0.6658, 0.6667, 0.5757], ["Ga", 0.833, 0.0001, 0.576], ["Ga", 0.6658, 0.1664, 0.5761], ["Ga", 0.8327, 0.4996, 0.5755], ["Ga", 0.0008, 0.834, 0.5756], ["Ga", 0.0002, 0.3324, 0.5759], ["N", 0.0, 0.5, 0.5614], ["N", 0.1667, 0.8333, 0.5614], ["N", 0.0, 0.0, 0.5614], ["N", 0.1667, 0.3333, 0.5614], ["N", 0.3333, 0.6667, 0.5614], ["N", 0.3333, 0.1667, 0.5614], ["N", 0.5, 0.5, 0.5614], ["N", 0.6667, 0.8333, 0.5614], ["N", 0.5, 0.0, 0.5614], ["N", 0.6667, 0.3333, 0.5614], ["N", 0.8333, 0.6667, 0.5614], ["N", 0.8333, 0.1667, 0.5614], ["Ga", 0.0, 0.5, 0.5171], ["Ga", 0.1667, 0.8333, 0.5171], ["Ga", 0.0, 0.0, 0.5171], ["Ga", 0.1667, 0.3333, 0.5171], ["Ga", 0.3333, 0.6667, 0.5171], ["Ga", 0.3333, 0.1667, 0.5171], ["Ga", 0.5, 0.5, 0.5171], ["Ga", 0.6667, 0.8333, 0.5171], ["Ga", 0.5, 0.0, 0.5171], ["Ga", 0.6667, 0.3333, 0.5171], ["Ga", 0.8333, 0.6667, 0.5171], ["Ga", 0.8333, 0.1667, 0.5171], ["N", 0.1667, 0.6667, 0.5026], ["N", 0.3333, 1.0, 0.5026], ["N", 0.1667, 0.1667, 0.5026], ["N", 0.3333, 0.5, 0.5026], ["N", 0.5, 0.8333, 0.5026], ["N", 0.5, 0.3333, 0.5026], ["N", 0.6667, 0.6667, 0.5026], ["N", 0.8333, 1.0, 0.5026], ["N", 0.6667, 0.1667, 0.5026], ["N", 0.8333, 0.5, 0.5026], ["N", 0.0, 0.8333, 0.5026], ["N", 1.0, 0.3333, 0.5026], ["Ga", 0.1667, 0.6667, 0.4584], ["Ga", 0.3333, 1.0, 0.4584], ["Ga", 0.1667, 0.1667, 0.4584], ["Ga", 0.3333, 0.5, 0.4584], ["Ga", 0.5, 0.8333, 0.4584], ["Ga", 0.5, 0.3333, 0.4584], ["Ga", 0.6667, 0.6667, 0.4584], ["Ga", 0.8333, 1.0, 0.4584], ["Ga", 0.6667, 0.1667, 0.4584], ["Ga", 0.8333, 0.5, 0.4584], ["Ga", 0.0, 0.8333, 0.4584], ["Ga", 1.0, 0.3333, 0.4584], ["N", 0.0, 0.5, 0.4439], ["N", 0.1667, 0.8333, 0.4439], ["N", 0.0, 0.0, 0.4439], ["N", 0.1667, 0.3333, 0.4439], ["N", 0.3333, 0.6667, 0.4439], ["N", 0.3333, 0.1667, 0.4439], ["N", 0.5, 0.5, 0.4439], ["N", 0.6667, 0.8333, 0.4439], ["N", 0.5, 0.0, 0.4439], ["N", 0.6667, 0.3333, 0.4439], ["N", 0.8333, 0.6667, 0.4439], ["N", 0.8333, 0.1667, 0.4439], ["Ga", 0.0, 0.5, 0.3996], ["Ga", 0.1667, 0.8333, 0.3996], ["Ga", 0.0, 0.0, 0.3996], ["Ga", 0.1667, 0.3333, 0.3996], ["Ga", 0.3333, 0.6667, 0.3996], ["Ga", 0.3333, 0.1667, 0.3996], ["Ga", 0.5, 0.5, 0.3996], ["Ga", 0.6667, 0.8333, 0.3996], ["Ga", 0.5, 0.0, 0.3996], ["Ga", 0.6667, 0.3333, 0.3996], ["Ga", 0.8333, 0.6667, 0.3996], ["Ga", 0.8333, 0.1667, 0.3996], ["N", 0.1667, 0.6667, 0.3852], ["N", 0.3333, 1.0, 0.3852], ["N", 0.1667, 0.1667, 0.3852], ["N", 0.3333, 0.5, 0.3852], ["N", 0.5, 0.8333, 0.3852], ["N", 0.5, 0.3333, 0.3852], ["N", 0.6667, 0.6667, 0.3852], ["N", 0.8333, 1.0, 0.3852], ["N", 0.6667, 0.1667, 0.3852], ["N", 0.8333, 0.5, 0.3852], ["N", 0.0, 0.8333, 0.3852], ["N", 1.0, 0.3333, 0.3852], ["H", 0.3333, 1.0, 0.3621], ["H", 0.1667, 0.1667, 0.3621], ["H", 0.3333, 0.5, 0.3621], ["H", 0.5, 0.8333, 0.3621], ["H", 0.6667, 0.6667, 0.3621], ["H", 0.6667, 0.1667, 0.3621], ["H", 0.8333, 0.5, 0.3621], ["H", 0.0, 0.8333, 0.3621], ["H", 1.0, 0.3333, 0.3621], ["Ga", 0.0019, 0.5, 0.9993], ["Ga", 0.1657, 0.831, 0.9996], ["Ga", 0.9997, 0.9979, 0.999], ["Ga", 0.1699, 0.3326, 0.0013], ["Ga", 0.3365, 0.6686, 0.9999], ["Ga", 0.3338, 0.1671, 0.0021], ["Ga", 0.5027, 0.5005, 0.0008], ["Ga", 0.6671, 0.8339, 0.9986], ["Ga", 0.5038, 0.002, 0.0011], ["Ga", 0.6661, 0.3341, 0.0007], ["Ga", 0.833, 0.6656, 0.0006], ["Ga", 0.8353, 0.168, 0.0007], ["N", 0.1686, 0.6664, 0.0142], ["N", 0.3343, 0.9982, 0.0145], ["N", 0.1643, 0.1639, 0.015], ["N", 0.3351, 0.5005, 0.0146], ["N", 0.5034, 0.8355, 0.0145], ["N", 0.5002, 0.3331, 0.0155], ["N", 0.6684, 0.6692, 0.0146], ["N", 0.8344, 0.9998, 0.0138], ["N", 0.6685, 0.1686, 0.015], ["N", 0.8349, 0.4998, 0.0144], ["N", 0.0006, 0.8332, 0.0143], ["N", 0.0037, 0.3348, 0.0145], ["Ga", 0.167, 0.6666, 0.0583], ["Ga", 0.3333, 0.9992, 0.0587], ["Ga", 0.1656, 0.166, 0.0589], ["Ga", 0.3336, 0.5003, 0.0587], ["Ga", 0.5008, 0.8336, 0.0586], ["Ga", 0.5003, 0.3336, 0.0592], ["Ga", 0.6671, 0.6675, 0.0586], ["Ga", 0.8334, 0.9996, 0.0582], ["Ga", 0.6668, 0.167, 0.0589], ["Ga", 0.8338, 0.5001, 0.0585], ["Ga", 0.0003, 0.8337, 0.0584], ["Ga", 0.0006, 0.334, 0.0586], ["N", 0.0, 0.5, 0.0732], ["N", 0.1667, 0.8333, 0.0732], ["N", 0.0, 0.0, 0.0732], ["N", 0.1667, 0.3333, 0.0732], ["N", 0.3333, 0.6667, 0.0732], ["N", 0.3333, 0.1667, 0.0732], ["N", 0.5, 0.5, 0.0732], ["N", 0.6667, 0.8333, 0.0732], ["N", 0.5, 0.0, 0.0732], ["N", 0.6667, 0.3333, 0.0732], ["N", 0.8333, 0.6667, 0.0732], ["N", 0.8333, 0.1667, 0.0732], ["Ga", 0.0, 0.5, 0.1175], ["Ga", 0.1667, 0.8333, 0.1175], ["Ga", 0.0, 0.0, 0.1175], ["Ga", 0.1667, 0.3333, 0.1175], ["Ga", 0.3333, 0.6667, 0.1175], ["Ga", 0.3333, 0.1667, 0.1175], ["Ga", 0.5, 0.5, 0.1175], ["Ga", 0.6667, 0.8333, 0.1175], ["Ga", 0.5, 0.0, 0.1175], ["Ga", 0.6667, 0.3333, 0.1175], ["Ga", 0.8333, 0.6667, 0.1175], ["Ga", 0.8333, 0.1667, 0.1175], ["N", 0.1667, 0.6667, 0.132], ["N", 0.3333, 1.0, 0.132], ["N", 0.1667, 0.1667, 0.132], ["N", 0.3333, 0.5, 0.132], ["N", 0.5, 0.8333, 0.132], ["N", 0.5, 0.3333, 0.132], ["N", 0.6667, 0.6667, 0.132], ["N", 0.8333, 1.0, 0.132], ["N", 0.6667, 0.1667, 0.132], ["N", 0.8333, 0.5, 0.132], ["N", 0.0, 0.8333, 0.132], ["N", 1.0, 0.3333, 0.132], ["Ga", 0.1667, 0.6667, 0.1762], ["Ga", 0.3333, 1.0, 0.1762], ["Ga", 0.1667, 0.1667, 0.1762], ["Ga", 0.3333, 0.5, 0.1762], ["Ga", 0.5, 0.8333, 0.1762], ["Ga", 0.5, 0.3333, 0.1762], ["Ga", 0.6667, 0.6667, 0.1762], ["Ga", 0.8333, 1.0, 0.1762], ["Ga", 0.6667, 0.1667, 0.1762], ["Ga", 0.8333, 0.5, 0.1762], ["Ga", 0.0, 0.8333, 0.1762], ["Ga", 1.0, 0.3333, 0.1762], ["N", 0.0, 0.5, 0.1907], ["N", 0.1667, 0.8333, 0.1907], ["N", 0.0, 0.0, 0.1907], ["N", 0.1667, 0.3333, 0.1907], ["N", 0.3333, 0.6667, 0.1907], ["N", 0.3333, 0.1667, 0.1907], ["N", 0.5, 0.5, 0.1907], ["N", 0.6667, 0.8333, 0.1907], ["N", 0.5, 0.0, 0.1907], ["N", 0.6667, 0.3333, 0.1907], ["N", 0.8333, 0.6667, 0.1907], ["N", 0.8333, 0.1667, 0.1907], ["Ga", 0.0, 0.5, 0.235], ["Ga", 0.1667, 0.8333, 0.235], ["Ga", 0.0, 0.0, 0.235], ["Ga", 0.1667, 0.3333, 0.235], ["Ga", 0.3333, 0.6667, 0.235], ["Ga", 0.3333, 0.1667, 0.235], ["Ga", 0.5, 0.5, 0.235], ["Ga", 0.6667, 0.8333, 0.235], ["Ga", 0.5, 0.0, 0.235], ["Ga", 0.6667, 0.3333, 0.235], ["Ga", 0.8333, 0.6667, 0.235], ["Ga", 0.8333, 0.1667, 0.235], ["N", 0.1667, 0.6667, 0.2494], ["N", 0.3333, 1.0, 0.2494], ["N", 0.1667, 0.1667, 0.2494], ["N", 0.3333, 0.5, 0.2494], ["N", 0.5, 0.8333, 0.2494], ["N", 0.5, 0.3333, 0.2494], ["N", 0.6667, 0.6667, 0.2494], ["N", 0.8333, 1.0, 0.2494], ["N", 0.6667, 0.1667, 0.2494], ["N", 0.8333, 0.5, 0.2494], ["N", 0.0, 0.8333, 0.2494], ["N", 1.0, 0.3333, 0.2494], ["H", 0.3333, 1.0, 0.2725], ["H", 0.1667, 0.1667, 0.2725], ["H", 0.3333, 0.5, 0.2725], ["H", 0.5, 0.8333, 0.2725], ["H", 0.6667, 0.6667, 0.2725], ["H", 0.6667, 0.1667, 0.2725], ["H", 0.8333, 0.5, 0.2725], ["H", 0.0, 0.8333, 0.2725], ["H", 1.0, 0.3333, 0.2725], ["O", 0.4923, 0.6498, 0.7282], ["O", 0.4278, 0.6753, 0.9024], ["Hf", 0.8462, 0.095, 0.8821], ["O", 0.65, 0.3281, 0.9591], ["O", 0.9499, 0.978, 0.7324], ["Hf", 0.2017, 0.5895, 0.8752], ["O", 0.177, 0.3246, 0.9583], ["Sc", 0.7881, 0.2636, 0.809], ["O", 0.0365, 0.6394, 0.7367], ["O", 0.5173, 0.4649, 0.7871], ["O", 0.6658, 0.0184, 0.7322], ["O", 0.0786, 0.8153, 0.7916], ["O", 0.7696, 0.7108, 0.7298], ["O", 0.0176, 0.5046, 0.6734], ["Hf", 0.8529, 0.0776, 0.7568], ["O", 0.0262, 0.1723, 0.9062], ["O", 0.8184, 0.1863, 0.6754], ["O", 0.6634, 0.3446, 0.6764], ["O", 0.3368, 0.8199, 0.7251], ["O", 0.3919, 0.3604, 0.9109], ["Sc", 0.4144, 0.2491, 0.8768], ["O", 0.8687, 0.0087, 0.8436], ["Sc", 0.0122, 0.3402, 0.9349], ["O", 0.0149, 0.4817, 0.8533], ["O", 0.3453, 0.5911, 0.8458], ["O", 0.3841, 0.9207, 0.9023], ["Hf", 0.8127, 0.8071, 0.9309], ["O", 0.6213, 0.4387, 0.7354], ["Hf", 0.5322, 0.0301, 0.8688], ["Sc", 0.8941, 0.8374, 0.8608], ["O", 0.509, 0.0094, 0.9582], ["Sc", 0.9891, 0.6507, 0.9323], ["O", 0.3713, 0.9151, 0.7892], ["O", 0.5745, 0.253, 0.8994], ["O", 0.1742, 0.9394, 0.7351], ["Hf", 0.2039, 0.7973, 0.7604], ["O", 0.1305, 0.6894, 0.9008], ["Sc", 0.3361, 0.4757, 0.7053], ["O", 0.5178, 0.4399, 0.8554], ["O", 0.3914, 0.0777, 0.8516], ["O", 0.3105, 0.147, 0.9611], ["Sc", 0.0569, 0.4355, 0.7638], ["Sc", 0.3688, 0.7338, 0.8143], ["O", 0.8254, 0.6798, 0.6735], ["O", 0.838, 0.1912, 0.9598], ["Sc", 0.3518, 0.5104, 0.9339], ["Sc", 0.1299, 0.1375, 0.7082], ["O", 0.6669, 0.8401, 0.6767], ["Hf", 0.1603, 0.1512, 0.933], ["Hf", 0.4454, 0.286, 0.7595], ["O", 0.1836, 0.8217, 0.6751], ["O", 0.7948, 0.9015, 0.8948], ["Sc", 0.6634, 0.5163, 0.6945], ["Sc", 0.5054, 0.8384, 0.9312], ["Sc", 0.5212, 0.6169, 0.87], ["Sc", 0.323, 0.9966, 0.7021], ["O", 0.5077, 0.4958, 0.9598], ["Sc", 0.9339, 0.8233, 0.7606], ["Sc", 0.3285, 0.9936, 0.9399], ["Sc", 0.2501, 0.9878, 0.8162], ["Sc", 0.6961, 0.8975, 0.8172], ["Hf", 0.1584, 0.6551, 0.6992], ["O", 0.8775, 0.6486, 0.8437], ["Sc", 0.5124, 0.8275, 0.704], ["O", 0.8458, 0.3393, 0.7287], ["O", 0.7165, 0.3782, 0.8346], ["O", 0.5052, 0.0038, 0.6787], ["O", 0.2916, 0.1319, 0.6784], ["O", 0.8325, 0.6657, 0.9587], ["O", 0.1762, 0.4569, 0.9078], ["O", 0.6991, 0.0587, 0.7916], ["O", 0.4909, 0.4946, 0.6757], ["O", 0.673, 0.8408, 0.9563], ["Hf", 0.6104, 0.65, 0.7634], ["O", 0.6436, 0.2666, 0.7778], ["O", 0.8578, 0.2808, 0.9044], ["O", 0.5294, 0.8852, 0.8429], ["O", 0.8066, 0.8887, 0.7794], ["O", 0.1655, 0.8286, 0.9578], ["O", 0.654, 0.6321, 0.9089], ["O", 0.4833, 0.1395, 0.7312], ["O", 0.3251, 0.149, 0.7896], ["O", 0.9731, 0.8104, 0.9039], ["O", 0.3392, 0.6648, 0.6777], ["O", 0.5313, 0.7406, 0.7904], ["Sc", 0.0265, 0.6312, 0.8211], ["O", 0.0973, 0.9371, 0.8481], ["Sc", 0.1782, 0.8752, 0.881], ["Sc", 0.7949, 0.4588, 0.7559], ["O", 0.013, 0.2195, 0.7299], ["O", 0.3677, 0.6759, 0.9591], ["O", 0.2182, 0.761, 0.8435], ["O", 0.3139, 0.3073, 0.731], ["O", 0.7371, 0.1699, 0.8534], ["Sc", 0.9901, 0.3287, 0.6975], ["Hf", 0.6797, 0.5307, 0.8239], ["Hf", 0.6112, 0.4444, 0.9274], ["O", 0.169, 0.4964, 0.7231], ["O", 0.0076, 0.5009, 0.9576], ["O", 0.8084, 0.502, 0.9098], ["O", 0.2463, 0.0682, 0.9051], ["O", 0.7826, 0.6254, 0.7826], ["O", 0.1639, 0.3223, 0.6776], ["Sc", 0.6874, 0.19, 0.9346], ["O", 0.683, 0.7163, 0.8403], ["O", 0.1922, 0.6273, 0.7863], ["Sc", 0.8191, 0.398, 0.8741], ["O", 0.9188, 0.4658, 0.7901], ["Sc", 0.668, 0.1909, 0.7018], ["Sc", 0.8391, 0.8498, 0.6952], ["Sc", 0.547, 0.0572, 0.766], ["O", 0.9974, 0.9936, 0.9561], ["O", 0.6507, 0.0232, 0.9049], ["O", 0.9509, 0.2492, 0.7848], ["O", 0.9994, 0.0105, 0.6745]]}, "definitions": "The barrier for holes is the channel's valence edge less the insulator's, and that for electrons is the insulator's conduction edge less the channel's. By our own rule, the glass's valence edge passes over one filled level for every 20 anions, which in oxides usually puts it 0.2 to 0.7 eV under the highest, and with nitrogen can put it further. Its conduction edge passes over up to as many empty levels that are spread over fewer than ten atoms.", "run_times": ["r²SCAN and HSE06 on the channel's crystal (4 atoms): 11 s on 16 vCPUs (Intel Xeon).", "melt, quench and vibrations of the glass with PET-MAD, 6 runs (106 atoms): 2,144 to 2,496 s each on 4 vCPUs (AMD EPYC).", "r²SCAN relaxation of the glass in the DFT code, 6 runs (106 atoms): 123 to 432 s each on 16 vCPUs (AMD EPYC).", "levels of the glass in the DFT code, once with HSE06 and twice with dielectric-dependent PBE0, 6 runs (106 atoms): 331 to 593 s each on 16 vCPUs (AMD EPYC).", "melt and quench of the insulator on the channel with PET-MAD, 10 runs (283 atoms): 889 to 1,781 s each on 16 vCPUs (AMD EPYC, Intel Xeon).", "r²SCAN relaxation of the stack in the DFT code, 10 runs (373 atoms): 397 to 949 s each on 16 vCPUs (AMD EPYC, Intel Xeon)."]}